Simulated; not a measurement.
{"formula": "Y2V2O7", "space_group": "P-1", "property": "dielectric response", "method": {"name": "r²SCAN+U (U = 1 eV on V) finite displacements for the vibrations and the Born charges, by forces and Berry phases, and HSE06 perturbation theory for the electronic permittivity, at 0 K, in its magnetic order and averaged over that order's domains", "program": "dft", "known_error": "In our tests of this method on magnetic insulators in which HSE06 gave a value, most of them with a U, the electronic permittivity was typically 5% from the measured one (12 crystals, whose mean errors reached 10%), and the static one typically 7% (15, many measured at room temperature, whose mean errors reached 21%)."}, "notes": ["Perturbation theory here doesn't take r²SCAN with spin, so the electronic permittivity is HSE06's, on the same structure.", "The indices and the reflectance, at normal incidence, hold well below the gap and above the vibrations, and the polarisability is by Clausius and Mossotti's relation. A single permittivity is a mean over directions, and the single index and the reflectance follow from the mean electronic permittivity. The principal indices are listed lowest first, and the birefringence is their spread.", "Tensors have x along a and y in the plane of a and b, and a Born tensor is that of the atom at its site's listed position, with a row for each direction of the field. An element's sites are numbered in the structure's order.", "The listed frequencies are harmonic, at Γ and transverse, with each degenerate set given once. Stability away from Γ wasn't calculated.", "The remaining notes are on the crystal's structure and ground state.", "In our tests on oxides, the gap in r²SCAN with a U missed measured ones by 0.5 eV on average, and was about as often too wide as too narrow.", "r²SCAN+U can choose the wrong magnetic order, or give one to a crystal that really has none.", "With a U, an order of the d orbitals can distort a crystal far more than it really does."], "caution": "Some of these results are doubtful; see the notes after them.", "structure": {"cell": {"a": 5.787, "b": 7.261, "c": 8.158, "alpha": 82.98, "beta": 81.17, "gamma": 71.27}, "sites": [["Y", "2i", 0.1805, 0.3525, 0.3456], ["Y", "2i", 0.2016, 0.8407, 0.8437], ["V", "2i", 0.2325, 0.8354, 0.4417], ["V", "2i", 0.2865, 0.3072, 0.8994], ["O", "2i", 0.0521, 0.0851, 0.3514], ["O", "2i", 0.0947, 0.6436, 0.4252], ["O", "2i", 0.1118, 0.1436, 0.9347], ["O", "2i", 0.1259, 0.5468, 0.835], ["O", "2i", 0.4163, 0.3035, 0.08], ["O", "2i", 0.4439, 0.7974, 0.6032], ["O", "2i", 0.483, 0.7788, 0.2488]], "relaxed_in": "r²SCAN+U (U = 1 eV on V)", "starting_structure": "a calculated one from the Materials Project"}, "values": {"static_permittivity": 12.9, "electronic_permittivity": 4.41, "ionic_permittivity": 8.45, "refractive_index": 2.1, "principal_refractive_indices": [1.908, 1.924, 2.429], "birefringence": 0.521, "reflectance_below_the_gap": 0.126, "electronic_polarisability_Å3_per_formula_unit": 20.3, "static_permittivity_tensor": [[11.8, -0.6, -3.7], [-0.6, 10.3, 1.1], [-3.7, 1.1, 16.5]], "electronic_permittivity_tensor": [[4.34, -0.39, -0.95], [-0.39, 3.87, 0.51], [-0.95, 0.51, 5.03]], "born_charges_e": [{"site": "Y1", "mean": 4.13, "tensor": [[4.39, 0.17, -0.15], [-0.37, 3.97, 0.13], [-0.48, -0.01, 4.02]]}, {"site": "Y2", "mean": 4.36, "tensor": [[4.08, 0.01, -0.44], [0.22, 4.09, 0.42], [0.32, -0.09, 4.92]]}, {"site": "V1", "mean": 2.71, "tensor": [[3.03, 0.38, 1.04], [0.2, 3.18, -0.51], [0.76, -0.62, 1.93]]}, {"site": "V2", "mean": 3.67, "tensor": [[3.26, 0.32, 0.21], [0.25, 4.03, -0.06], [0.9, -0.61, 3.72]]}, {"site": "O1", "mean": -2.69, "tensor": [[-2.6, 1.33, -0.36], [0.59, -3.38, 0.68], [0.62, -1.01, -2.09]]}, {"site": "O2", "mean": -2.35, "tensor": [[-3.01, -2.16, 0.18], [-0.57, -2.48, -0.42], [1.51, 0.99, -1.56]]}, {"site": "O3", "mean": -2.61, "tensor": [[-3.57, -2.23, 1.02], [-0.77, -2.26, -0.3], [2.03, 1.36, -1.99]]}, {"site": "O4", "mean": -2.38, "tensor": [[-1.9, 1.72, -0.78], [0.6, -4.29, 0.91], [0, -0.98, -0.95]]}, {"site": "O5", "mean": -2.54, "tensor": [[-1.49, 0.29, 0.21], [-0.13, -1.01, -0.84], [-2.49, 0.01, -5.13]]}, {"site": "O6", "mean": -2.47, "tensor": [[-2.27, 0.55, 0.19], [0.21, -1.21, -0.4], [-1.93, 0.33, -3.92]]}, {"site": "O7", "mean": 0.16, "tensor": [[0.07, -0.37, -1.11], [-0.24, -0.62, 0.38], [-1.23, 0.63, 1.05]]}], "infrared_active_frequencies_cm-1": [98, 141, 150, 159, 173, 182, 196, 201, 227, 250, 260, 275, 292, 306, 311, 330, 355, 367, 392, 411, 423, 448, 521, 561, 604, 649, 693, 772, 805, 857], "permittivity_that_each_adds": [0.01, 0.05, 0.14, 0.12, 0.43, 0.72, 0.24, 0.06, 1.01, 0.03, 0.1, 0.39, 0.62, 0.13, 0.19, 0.07, 0.37, 0.02, 0.06, 1.22, 0.0, 0.03, 0.22, 0.76, 0.56, 0.5, 0.19, 0.1, 0.08, 0.03], "other_optical_frequencies_cm-1": [86, 111, 117, 126, 130, 154, 162, 178, 193, 207, 219, 237, 262, 289, 305, 321, 338, 350, 363, 370, 380, 390, 406, 433, 440, 467, 565, 623, 690, 741, 756, 797, 854], "highest_polar_longitudinal_frequency_cm-1": 888}, "ground_state": {"method": "r²SCAN+U", "program": "dft", "energy_above_hull_meV_per_atom": 79, "magnetic_order": "ferromagnetic", "kind_of_order_is_decided_in_this_method": false}, "notes_on_the_results": {"notes": ["Of the 8.45 that the ions add to the mean permittivity, 1.22 comes from the vibration at 411 cm⁻¹ (kinetic energy 87% O), 1.01 from that at 227 cm⁻¹ (55% O, 29% Y and 16% V) and 0.76 from that at 561 cm⁻¹ (93% O). The lowest vibration that adds 0.1 or more is at 150 cm⁻¹ (70% O, 17% Y and 14% V), and adds 0.14. The polar vibrations' mean frequency, weighted by what each adds and taken over inverse squares, is 275 cm⁻¹.", "The lowest optical vibration's kinetic energy is 46% Y, 42% O and 12% V, and the highest one's 71% O and 29% V.", "Where the gap without exact exchange is narrow or closed, as it is here, HSE06's electronic permittivity can be far off.", "The structure's symmetry forbids piezoelectricity.", "For comparison, the crystal was relaxed again and calculated wholly in PBEsol, with a U of 2.4 eV on V. Its volume there is 1.2% smaller. Its gap on the k-mesh is then 0.74 eV. That gives a mean electronic permittivity of 5.94 and a static one of 15.1, with the lowest vibration at 84 cm⁻¹. That relaxation, and any run in PBEsol with phonons or Berry phases, count in this record's times, but not in its values.", "The remaining notes are on the crystal's structure and ground state.", "The crystal's relaxation began in space group C2/m with 11 atoms in the primitive cell, and didn't keep that symmetry.", "Another structure of this formula, one from the Materials Project in space group Fd-3m, lies 39 meV per atom below the crystal.", "The magnetic order is undecided, since an order that lay near or below parallel spins in rougher runs has no final run on this structure."]}, "run_times": {"this_property": ["r²SCAN+U finite-difference Γ-point phonons with their ground state (22 atoms, 72 k-points, spin-polarised): 80 min on 16 vCPUs (Intel Xeon).", "r²SCAN+U single point with Berry-phase polarisation, 133 runs (22 atoms, 175 k-points, spin-polarised): 42 s to 3.5 min each on 16 vCPUs, summing to 3.0 h.", "HSE06 single point (22 atoms, 30 k-points, spin-polarised): 26 min on 16 vCPUs (Intel Xeon).", "HSE06 DFPT permittivity and Born charges with their ground state (22 atoms, 30 k-points, further k-points of its own for the field's response, spin-polarised): 28 min on 32 vCPUs (Intel Xeon).", "PBEsol+U single point, 5 runs (spin-polarised): from 16 s (44 atoms, 16 k-points) to 75 s (44 atoms, 96 k-points) on 16 vCPUs (AMD EPYC), summing to 3.2 min.", "PBEsol+U search for the lowest filling of the orbitals (44 atoms, 6 k-points, spin-polarised, light settings): 9.0 min on 4 vCPUs (AMD EPYC).", "PBEsol+U relaxation (44 atoms, 30 k-points, spin-polarised, 9 steps): 2.0 min on 16 vCPUs (AMD EPYC).", "PBEsol+U single point with band energies, 2 runs (22 atoms, 140 k-points, spin-polarised): 30 s (bands at 37 k-points) and 57 s (bands at 230 k-points) on 16 vCPUs (AMD EPYC).", "PBEsol+U DFPT Γ-point phonons, permittivity and Born charges with their ground state (22 atoms, 72 k-points, further k-points of its own for the field's response, spin-polarised): 23 min on 16 vCPUs (Intel Xeon).", "Together these used 100 vCPU-hours."]}}